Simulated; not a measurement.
{"formula": "MgNi2Fe3Sb(PO4)6", "space_group": "P1", "property": "effective masses", "method": {"name": "r²SCAN+U without spin–orbit coupling or phonons, as the bare bands' conductivity masses, averaged over each edge's carriers at 300 K", "program": "The DFT code and BoltzTraP2 26.3.1"}, "notes": ["A carrier's mass is the harmonic mean over directions.", "The distance to the next band is the least at one k-point, among the states within 0.1 eV of the edge.", "A density-of-states mass is that of one band with both spins which would hold as many carriers.", "The moments are held in their order, which a real crystal may have lost at 300 K. Another order, even of nearly the same energy, can halve or double a heavy mass.", "Values are capped at 50 mₑ. A heavier mass is only rough, and the interpolation's noise can make it far too light.", "These masses can depend strongly on the U, and with the same U two codes differed by a quarter in one of our tests. Real carriers in such a crystal may hop as small polarons, which are left out.", "Coordinates of k are in the reciprocal axes of the conventional cell.", "The remaining notes are on the crystal's structure and ground state.", "In our tests on oxides, the gap in r²SCAN with a U missed measured ones by 0.5 eV on average, and was about as often too wide as too narrow.", "r²SCAN+U can choose the wrong magnetic order, or give one to a crystal that really has none."], "caution": "Some of these results are doubtful; see the notes after them.", "structure": {"cell": {"a": 8.362, "b": 8.495, "c": 8.536, "alpha": 61.89, "beta": 61.95, "gamma": 62.15}, "sites": [["Mg", "1a", -0.0002, -0.0014, 0.0019], ["Ni", "1a", 0.2689, 0.8608, 0.6383], ["Ni", "1a", 0.7464, 0.3703, 0.1421], ["Fe", "1a", 0.4093, 0.0125, 0.7813], ["Fe", "1a", 0.5955, 0.2231, 0.9894], ["Fe", "1a", 0.9019, 0.4961, 0.2855], ["Sb", "1a", 0.1113, 0.7118, 0.5035], ["P", "1a", 0.0004, 0.313, 0.6865], ["P", "1a", 0.1881, 0.1062, 0.1868], ["P", "1a", 0.2979, 0.5992, 0.0984], ["P", "1a", 0.5094, 0.4085, 0.5813], ["P", "1a", 0.715, 0.8998, 0.3906], ["P", "1a", 0.8152, 0.8061, 0.8976], ["O", "1a", 0.0149, 0.7868, 0.7289], ["O", "1a", 0.0692, 0.4701, 0.6545], ["O", "1a", 0.1519, 0.1134, 0.7088], ["O", "1a", 0.1605, 0.5016, 0.1517], ["O", "1a", 0.1819, 0.9458, 0.3874], ["O", "1a", 0.1927, 0.0367, 0.049], ["O", "1a", 0.2374, 0.6754, 0.2608], ["O", "1a", 0.27, 0.7747, 0.9218], ["O", "1a", 0.3472, 0.6142, 0.5654], ["O", "1a", 0.3638, 0.1502, 0.1323], ["O", "1a", 0.4286, 0.2671, 0.6143], ["O", "1a", 0.503, 0.4703, 0.0732], ["O", "1a", 0.516, 0.9174, 0.5341], ["O", "1a", 0.5736, 0.38, 0.7315], ["O", "1a", 0.6481, 0.865, 0.8393], ["O", "1a", 0.6577, 0.4378, 0.3821], ["O", "1a", 0.7357, 0.0841, 0.2262], ["O", "1a", 0.7887, 0.7436, 0.3117], ["O", "1a", 0.8157, 0.9518, 0.9533], ["O", "1a", 0.834, 0.6087, 0.0444], ["O", "1a", 0.8558, 0.2886, 0.8882], ["O", "1a", 0.8565, 0.8539, 0.4891], ["O", "1a", 0.933, 0.3628, 0.5307], ["O", "1a", 0.9947, 0.2618, 0.2176]], "relaxed_in": "r²SCAN+U (U = 2.4 eV on Ni and 2.5 eV on Fe)", "starting_structure": "a calculated one from the Materials Project"}, "values": {"electron_mass_mₑ": "over 50", "electron_masses_by_direction_mₑ": {"at 20° from [01−1]": "over 50", "at 11° from c": "over 50", "normal to the bc plane": "over 50"}, "electron_density_of_states_mass_mₑ": 19, "effective_density_of_conduction_states_at_300_K_per_cm3": 2e+21, "conduction_bottom_at": "zone-boundary point k = (0.5, 0.5, 0.5)", "distance_to_the_next_conduction_band_of_its_spin_eV": 0.03, "distance_to_the_conduction_bottom_of_the_other_spin_eV": 0.04, "hole_mass_mₑ": "over 50", "hole_masses_by_direction_mₑ": {"at 19° from [1−11]": "over 50", "at 18° from [1−1−1]": "over 50", "at 6° from [11−1]": "over 50"}, "hole_density_of_states_mass_mₑ": 19, "effective_density_of_valence_states_at_300_K_per_cm3": 2.1e+21, "valence_top_at": "zone-boundary point k = (0, 0, 0.5)", "distance_to_the_next_valence_band_of_its_spin_eV": 1.61, "distance_to_the_valence_top_of_the_other_spin_eV": 0.02}, "ground_state": {"method": "r²SCAN+U", "program": "dft", "energy_above_hull_meV_per_atom": 76, "magnetic_order": "ferrimagnetic", "kind_of_order_is_decided_in_this_method": false}, "notes_on_the_results": {"notes": ["Electrons, whose edge lies at the zone-boundary point k = (0.5, 0.5, 0.5): 180 mₑ at 20° from [01−1], 210 at 11° from c and 1700 normal to the bc plane, with a harmonic mean of 270. Their density-of-states mass, that of one band with both spins which would hold as many carriers as all their valleys do, is 18.7 mₑ. At the edge's own wavevector, the next band of its spin lies 0.06 eV higher. Among the states within 0.1 eV of the edge, that vertical distance falls to about 0.03 eV. The other spin's edge lies about 0.04 eV higher.", "The valence band comes within 0.02 eV of its top at the zone-boundary point k = (0.5, 0.5, 0.5) too.", "Holes, whose edge lies at the zone-boundary point k = (0, 0, 0.5): 210 mₑ at 19° from [1−11], 260 at 18° from [1−1−1] and 650 at 6° from [11−1], with a harmonic mean of 300. Their band comes within 0.02 eV of that edge at the zone-boundary point k = (0.5, 0.5, 0.5), where the gap counts as direct. Their density-of-states mass, that of one band with both spins which would hold as many carriers as all their valleys do, is 19.0 mₑ. At the edge's own wavevector, the next band of its spin lies 1.68 eV lower. Among the states within 0.1 eV of the edge, that vertical distance falls to about 1.61 eV. The other spin's edge lies about 0.02 eV lower.", "The remaining notes are on the crystal's structure and ground state.", "The magnetic order is undecided, since the lowest states are too close to rank with confidence."], "on_the_method": {"known_error": "We have no test on magnets or on bands as narrow as its electrons' and holes', whose masses depend strongly on the functional and the U, and whose real carriers often hop as small polarons."}}, "run_times": {"this_property": ["r²SCAN+U single point with band energies, 4 runs (37 atoms, 90 k-points, spin-polarised): from 1.9 min (bands at 40 k-points) to 7.2 min (bands at 320 k-points) on 16 vCPUs (AMD EPYC), summing to 17 min.", "BoltzTraP2, band interpolation and Boltzmann transport (37 atoms, 7 bands, 63 irreducible k-points): 4 s on 4 vCPUs (AMD EPYC).", "Together these used 4.6 vCPU-hours."]}}